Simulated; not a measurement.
{"formula": "Ca3Pt2As3", "space_group": "Cmcm", "property": "plasma frequency and Fermi velocity", "method": {"name": "r²SCAN", "program": "The DFT code and BoltzTraP2 26.3.1", "known_error": "In our tests on 28 metals, its plasma frequencies missed the measured ones by 13% in the median and were mostly too high, most of all in the magnets Fe and FeSn, at 1.7 and 2.6 times the measured."}, "notes": ["BoltzTraP2 interpolated the bands from 303 irreducible k-points. The sums over the Fermi surface are at 300 K, without spin–orbit coupling. The plasma frequency is Drude's, unscreened. All electrons are taken to have one mean free path λ, which isn't calculated. Correlations that make electrons heavier are left out."], "values": {"plasma_frequency_eV": 2.45, "rms_fermi_velocity_1e5_m_per_s": 4.63, "resistivity_times_mean_free_path_1e-16_ohm_m2": 40.9, "lowest_plasma_frequency_eV": 1.06, "highest_plasma_frequency_eV": 3.64, "resistivity_times_mean_free_path_along_best_axis_1e-16_ohm_m2": 21.4, "resistivity_times_mean_free_path_along_worst_axis_1e-16_ohm_m2": 164}, "structure": {"cell": {"a": 4.291, "b": 10.787, "c": 15.134}, "sites": [["Ca", "4c", 0, 0.0832, 0.25], ["Ca", "8f", 0, 0.3656, 0.098], ["Pt", "8f", 0, 0.3512, 0.6175], ["As", "4c", 0, 0.7929, 0.25], ["As", "8f", 0, 0.0925, 0.0492]], "relaxed_in": "r²SCAN", "starting_structure": "a calculated one from the Alexandria database"}, "ground_state": {"method": "r²SCAN", "program": "dft", "energy_above_hull_meV_per_atom": 35, "magnetic_order": "none"}, "notes_on_the_results": {"notes": ["The plasma frequency is 3.64 eV along a, 1.91 along b and 1.06 along c, with a root mean square of 2.45. On their own k-mesh, these sums have 0.24 states per eV and atom at the Fermi level.", "The resistivity times λ is 21.4 × 10⁻¹⁶ Ω m² along a, 48.9 along b and 164 along c, with a harmonic mean of 40.9."]}, "run_times": {"this_property": ["r²SCAN single point with band energies, 5 runs (16 atoms, 180 k-points): from 15 s (bands at 60 k-points) to 53 s (bands at 320 k-points) on 16 vCPUs (AMD EPYC), summing to 3.2 min.", "BoltzTraP2, band interpolation and Boltzmann transport, 3 runs (16 atoms, 6 bands): from 2 s (60 irreducible k-points) to 4 s (303 irreducible k-points) on 4 vCPUs (Intel Xeon), summing to 8 s.", "Together these used 52 vCPU-minutes."]}}